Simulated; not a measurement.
{"formula": "LiTi2O4", "space_group": "P2/m", "property": "a calculation that gave no result", "of": {"calculation": "magnetocrystalline anisotropy", "settings": {"functional": "r2SCAN", "self-consistent": false}}, "method": {"name": "magnetocrystalline anisotropy, for the crystal as relaxed in r²SCAN+U (U = 1.4 eV on Ti)", "program": "dft"}, "notes": ["The remaining notes are on the crystal's structure and ground state.", "The crystal's structure is within 0.1 Å of space group C2/m.", "r²SCAN+U can choose the wrong magnetic order, or give one to a crystal that really has none.", "A U can give moments to a compound with one d electron that really has none, as it does the metal SrVO₃, and VO₂, whose ions really pair.", "With a U, an order of the d orbitals can distort a crystal far more than it really does."], "caution": "The crystal's structure or ground state is in some doubt; see the notes after the results.", "structure": {"cell": {"a": 5.99, "b": 5.915, "c": 8.477, "beta": 90.53}, "sites": [["Li", "2m", 0.2448, 0, 0.3725], ["Li", "2n", 0.2529, 0.5, 0.1234], ["Ti", "1a", 0, 0, 0], ["Ti", "1d", 0.5, 0, 0], ["Ti", "1f", 0, 0.5, 0.5], ["Ti", "1h", 0.5, 0.5, 0.5], ["Ti", "4o", 0.2533, 0.2521, 0.7505], ["O", "2m", 0.0269, 0, 0.7656], ["O", "2m", 0.4809, 0, 0.767], ["O", "2n", 0.0235, 0.5, 0.7335], ["O", "2n", 0.4762, 0.5, 0.7391], ["O", "4o", 0.2452, 0.2748, 0.5146], ["O", "4o", 0.2582, 0.2298, 0.9821]], "relaxed_in": "r²SCAN+U (U = 1.4 eV on Ti)", "starting_structure": "a measured one from the Crystallography Open Database"}, "ground_state": {"method": "r²SCAN+U", "program": "dft", "energy_above_hull_meV_per_atom": 2, "magnetic_order": "ferrimagnetic", "kind_of_order_is_decided_in_this_method": false}, "notes_on_the_results": {"notes": ["The anisotropy is not settled, since the spins' response to spin–orbit coupling could not be solved.", "The remaining notes are on the crystal's structure and ground state.", "The crystal's relaxation began in space group Fd-3m with 14 atoms in the primitive cell, and didn't keep that symmetry.", "The magnetic order is undecided, since the runs disagree on how the lowest states rank.", "Against the structure on which the magnetic orders were first compared, the lowest one's relaxation strains the crystal by up to 2.0% and shifts atoms by up to 0.08 Å.", "The crystal comes out as a metal with its U, which suits insulators: a U favours moments, and an order of charges or orbitals that would open a gap can be missed."]}, "run_times": {"this_calculation": ["r²SCAN single point with force-theorem magnetic anisotropy, stopped by an error (28 atoms, 168 k-points, spin-polarised): 3.0 min on 16 vCPUs (AMD EPYC)."]}}